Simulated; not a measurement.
{"formula": "YHfRh2", "space_group": "P4/mmm", "property": "electric field gradients and quadrupole couplings", "method": {"name": "r²SCAN", "program": "dft", "known_error": "In our tests on 74 crystals, 83 quadrupole couplings of various elements lay typically 10% from the measured ones, and within 25% four times in five, though small ones can be far off."}, "notes": ["The gradients are for atoms at rest. Vzz is the tensor's principal value of largest size. A coupling is the size of eQVzz/h, for the isotope's tabulated quadrupole moment Q (Stone, IAEA, INDC(NDS)-0833, 2021).", "Spin–orbit coupling is left out, which can move the gradients at and beside Hf. In our tests it moved some heavy elements' by next to nothing, and Bi's in Bi₂Se₃ by over half."], "caution": "Some of these results are doubtful; see the notes after them.", "structure": {"cell": {"a": 4.779, "c": 3.232}, "sites": [["Y", "1a", 0, 0, 0], ["Hf", "1c", 0.5, 0.5, 0], ["Rh", "2e", 0, 0.5, 0.5]], "relaxed_in": "r²SCAN", "starting_structure": "a calculated one from the Alexandria database"}, "values": {"sites": {"Y": {"Vzz_1e21_V_per_m2": 5.81, "asymmetry": 0.0}, "Hf": {"Vzz_1e21_V_per_m2": -2.47, "asymmetry": 0.0, "Vzz_axis": "along c", "isotope": "177Hf", "quadrupole_coupling_size_MHz": 201, "highest_NQR_line_MHz": 43.1}, "Rh": {"Vzz_1e21_V_per_m2": 2.88, "asymmetry": 0.01}}}, "ground_state": {"method": "r²SCAN", "program": "dft", "energy_above_hull_meV_per_atom": 72, "magnetic_order": "none"}, "notes_on_the_results": {"notes": ["At Y and Rh, a coarser mesh of k-points may change the gradient by up to a quarter, or by 0.04 × 10²¹ V/m² where it is small.", "The remaining notes are on the crystal's structure and ground state.", "Another structure of this formula, one from Alexandria in space group P4/mmm too but with its atoms arranged differently, lies 66 meV per atom below the crystal."]}, "run_times": {"this_property": ["r²SCAN single point with electric field gradients (4 atoms, 13,294 k-points): 25 s on 16 vCPUs (Intel Xeon).", "r²SCAN single point with electric field gradients (4 atoms, 5,184 k-points): 23 s on 4 vCPUs (Intel Xeon).", "Together these used 8.2 vCPU-minutes."]}}